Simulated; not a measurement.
{"formula": "VPt6Zn", "space_group": "P4/mmm", "property": "magnetic ground state among collinear orders", "method": {"name": "r²SCAN", "program": "dft", "known_error": "On metals of V to Ni other than oxides and halides in our tests, it told rightly whether a magnet has a net moment or is an antiferromagnet in 82 of 96, made strong magnets' net moments 14% too large on average, and gave moments to 13 of 22 that have no magnetic order. Its competing phases and elements may have used any of our builds. Put on one zero, their energies agreed within 0.13 meV per atom in nine of ten, but about one magnetic run in fifty ended in another state."}, "notes": ["The moments are spins alone, and a site's is that within a sphere whose radius is about 0.4 of its atom's shortest bond.", "A label such as Pt1 counts that element's sites, in the structure's order.", "The values with spin–orbit coupling rest on a further run, with no atom moved and the spins started along c. All the others leave it out.", "Plain r²SCAN's moments in the antiferromagnetic metals that we tested were about right where the measured ones are large, but 1 to 2 μB too high where those are about 2 μB or less. Plain r²SCAN also gives moments, small or large, to many metals that have no magnetic order."], "caution": "Some of these results are doubtful; see the notes after them.", "values": {"magnetic_order": "antiferromagnetic", "kind_of_order_is_decided_in_this_method": false, "net_moment_μB_per_formula_unit": 0.0, "site_moments_μB": {"V": [1.27, -1.27], "Pt1": [0.06, -0.06], "Pt3": [0.03, -0.03]}, "with_spin_orbit": {"sizes_of_spin_moments_μB": {"V": 1.24}}, "without_it_on_the_same_k_points": {"sizes_of_spin_moments_μB": {"V": 1.28}}, "list_of_orders": [{"order": "spins opposed in none of the V–V pairs at 3.90 Å and half at 7.76 Å", "energy_meV_per_magnetic_atom": -2.9}, {"order": "the ground state's order (spins opposed in none of the V–V pairs at 3.90 Å and all at 7.76 Å)", "energy_meV_per_magnetic_atom": -2.6}, {"order": "parallel spins", "energy_meV_per_magnetic_atom": 0}, {"order": "spins opposed in all of the V–V pairs at 3.90 Å and all at 7.76 Å", "energy_meV_per_magnetic_atom": 10.7}]}, "structure": {"cell": {"a": 3.895, "c": 7.763}, "sites": [["V", "1a", 0, 0, 0], ["Pt", "1c", 0.5, 0.5, 0], ["Pt", "1d", 0.5, 0.5, 0.5], ["Pt", "4i", 0, 0.5, 0.2458], ["Zn", "1b", 0, 0, 0.5]], "relaxed_in": "r²SCAN", "starting_structure": "a calculated one from the Alexandria database"}, "ground_state": {"method": "r²SCAN", "program": "dft", "energy_above_hull_meV_per_atom": 0}, "notes_on_the_results": {"notes": ["By their coarse meshes of k-points, the list's energies can be several meV off.", "The magnetic order is undecided, since the lowest states are too close to rank with confidence. One of them has a net moment of 0.8 μB per formula unit, and the values are for another. Spins are parallel out to 5.51 Å, and opposed in all of the V–V pairs at 7.76 Å and in none at 7.79 Å. The spins form alternating (001) layers, 7.8 Å apart.", "This is the lowest state found from nine collinear starts. The list's distances and energies, per V, are from rougher runs with fewer k-points, on the structure relaxed from parallel spins. With the full k-points, and relaxed only where that promised a gain, this state lies 1.9 meV per V below parallel spins. Relaxing this order promised next to no gain, so its structure is the one to which the parallel start relaxed. The order that is lowest in the list ends 0.1 meV per V above this one. The list leaves out further states, from +16.2 up."]}}